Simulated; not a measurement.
{"formula": "BaZr3O4F6", "space_group": "Fm-3m", "property": "electric field gradients and quadrupole couplings", "method": {"name": "r²SCAN", "program": "dft", "known_error": "In our tests on 74 crystals, 83 quadrupole couplings of various elements lay typically 10% from the measured ones, and within 25% four times in five, though small ones can be far off."}, "notes": ["The gradients are for atoms at rest. Vzz is the tensor's principal value of largest size. A coupling is the size of eQVzz/h, for the isotope's tabulated quadrupole moment Q (Stone, IAEA, INDC(NDS)-0833, 2021).", "The remaining notes are on the crystal's structure and ground state.", "The gap in r²SCAN is typically 20 to 30% too narrow, by our tests."], "values": {"sites": {"Ba": {"Vzz_1e21_V_per_m2": 0.0}, "Zr": {"Vzz_1e21_V_per_m2": 3.52, "asymmetry": 0.0, "isotope": "91Zr", "quadrupole_coupling_size_MHz": 15.0, "highest_NQR_line_MHz": 4.5}, "O": {"Vzz_1e21_V_per_m2": -1.22, "asymmetry": 0.0, "Vzz_axis": "along ⟨111⟩", "isotope": "17O", "quadrupole_coupling_size_MHz": 0.753, "highest_NQR_line_MHz": 0.226}, "F": {"Vzz_1e21_V_per_m2": 8.44, "asymmetry": 0.05}}}, "structure": {"cell": {"a": 11.033}, "sites": [["Ba", "8c", 0.25, 0.25, 0.25], ["Zr", "24e", 0.2791, 0, 0], ["O", "32f", 0.3864, 0.3864, 0.3864], ["F", "48h", 0, 0.1645, 0.1645]], "relaxed_in": "r²SCAN", "starting_structure": "a guess, made by putting other elements into another crystal's structure, and relaxing or resizing it with learned potentials"}, "ground_state": {"method": "r²SCAN", "program": "dft", "energy_above_hull_meV_per_atom": 0, "magnetic_order": "none"}, "notes_on_the_results": {"notes": ["Among the atoms of O, Vzz lies along 4 different directions.", "By Löwdin's projections, O's p orbital along the axis of Vzz holds 1.68 electrons, and the two across it 1.64 each on average. These counts move charge from anions to cations, so they compare only between sites with like neighbours, and to about 0.03 electron. In our tests an imbalance of under 0.2 electron followed the gradient poorly."]}, "run_times": {"this_property": ["r²SCAN single point with electric field gradients (28 atoms, 5×5×5 k-mesh): 11 s on 4 vCPUs (AMD EPYC).", "r²SCAN single point (28 atoms, 5×5×5 k-mesh): 16 s on 4 vCPUs (AMD EPYC).", "Together these used 1.8 vCPU-minutes."]}}